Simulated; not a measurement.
{"title": "HCl breaking the Ge–Si dimer bond of (*Ge)₂(*SiCl)GeCl, on Si₀.₅Ge₀.₅(100)-(2×1), with one Cl on each dimer atom, at site 3", "sort": "cleavage of a dimer bond", "process": "chemical etching, by neutral molecules or atoms in a vacuum, with no ions, light or solvent", "equation": "(*Ge)₂(*SiCl)GeCl + HCl(g) → (*Ge)₂GeCl₂ + *SiHCl", "notation": "A star marks an atom that is bound to the rest of the solid, a dot a dangling bond, and (g) one molecule or atom in the gas.", "surface": "Si₀.₅Ge₀.₅(100)-(2×1), with one Cl on each dimer atom.", "molecules": ["HCl, hydrogen chloride"], "series": [{"series": "A molecule breaks one of a surface atom's bonds (the proton's relay: none; the surface: Si₀.₅Ge₀.₅(100)-(2×1), with one Cl on each dimer atom; the site: 3; the bond: to *SiCl (a dimer bond); the atom's end groups: Cl; the atom's bonds to the solid: 3)", "what_changes": "the etchant", "here": "HCl"}, {"series": "A molecule breaks one of a surface atom's bonds (the etchant: HCl; the proton's relay: none; the surface: Si₀.₅Ge₀.₅(100)-(2×1), with one Cl on each dimer atom; the site: 3; the atom's end groups: Cl; the atom's bonds to the solid: 3; the kind of bond: one to the solid)", "what_changes": "the bond", "here": "to *SiCl (a dimer bond)"}, {"series": "A molecule breaks one of a surface atom's bonds (the etchant: HCl; the proton's relay: none; the atom's end groups: Cl; the atom's bonds to the solid: 3; the kind of bond: one to the solid)", "what_changes": "the surface and its site, and where an atom has unlike bonds the one that breaks", "here": "Si₀.₅Ge₀.₅(100)-(2×1), with one Cl on each dimer atom; site 3; (*Ge)₂(*SiCl)GeCl; bond to *SiCl (a dimer bond)"}, {"series": "A molecule breaks one of a surface atom's bonds (the etchant: HCl; the proton's relay: none; the surface: Si₀.₅Ge₀.₅(100)-(2×1), with one Cl on each dimer atom; the site: 3; the atom's end groups at first: Cl; the kind of bond: one to the solid; the earlier steps' gas: HCl)", "what_changes": "the number of earlier steps on that atom, and where an atom has unlike bonds the one that breaks", "here": "0, (*Ge)₂(*SiCl)GeCl, bond to *SiCl (a dimer bond)"}, {"series": "A molecule breaks one of a surface atom's bonds (the etchant: HCl; the proton's relay: none; the surface: Si₀.₅Ge₀.₅(100)-(2×1), with one Cl on each dimer atom; the site: 3; the atom's end groups at first: Cl; the kind of bond: one to the solid; the earlier steps' gas: Cl₂)", "what_changes": "the number of earlier steps on that atom, and where an atom has unlike bonds the one that breaks", "here": "0, (*Ge)₂(*SiCl)GeCl, bond to *SiCl (a dimer bond)"}, {"series": "A molecule breaks one of a surface atom's bonds (the etchant: HX; the proton's relay: none; the surface: Si₀.₅Ge₀.₅(100)-(2×1), with one X on each dimer atom; the site: atom 52, (*Ge)₂(*SiX)GeX; the bond: to *SiX (a dimer bond); the atom's end groups: X; the atom's bonds to the solid: 3)", "what_changes": "the halogen X", "here": "Cl"}], "method": {"slab": "The slab was cut from the bulk crystal, with 7 atomic layers and an H-capped back. The lowest 2 layers and their H are held. For this record DFT relaxed all but the 32 held atoms of the slab's 80 (Ge₂₈Si₂₈H₁₆Cl₈), in a periodic cell of 11.07 by 11.07 Å at 90° (1.22 nm²) that is 27.5 Å high. The cell's sides and the held atoms' places were set beforehand, with our DFT code, another plane-wave PAW code.", "dft": "Plane-wave PAW DFT in VASP 6.6.1, with a cutoff of 500 eV, a 2×2 mesh of k-points shifted from Γ by 0.5 and 0.5 of a step, Gaussian smearing of 0.01 eV and a dipole correction. Each gas is one molecule in a box, at the same cutoff. The PAW datasets are VASP's Cl_h, Ge_GW, Ge_d, H_GW and Si, whose projectors are applied in real space on slabs. Of an element's two, the one with the d shell as valence is for its atoms in the bonds that the search named, those that leave, those bound to N, O or F before the step, and a gas's. Structures were converged on r²SCAN+rVV10's own forces, to 0.03 eV/Å unless a doubt says otherwise, by our optimiser, in which a learned potential only chooses the next point. A few later relaxations took BFGS steps instead. Each energy is then a single point from a fresh start, with its total moment held at a whole number. Where a closed shell on a slab had orbitals that polarise easily, or a narrow gap, a start with opposed moments was tried too, and a triplet if that won, if the gap was narrow or, in r²SCAN+rVV10, if one atom had filled and empty levels close together. A molecule with a small gap was tried at other total moments. Other methods began from r²SCAN+rVV10's moments, and on a slab kept an open shell's total. The lowest state is given, and that search can miss a lower one. The values in HSE06-D3(BJ), rev-vdW-DF2 and RPBE are such single points on r²SCAN+rVV10's structures, and not those methods' own minima or saddles. RPBE has no dispersion term, so can put a state that dispersion binds, as it does a large adsorbed molecule, far too high. Short launches in RPBE start each run, seed its spins, and print the charges of r²SCAN+rVV10's orbitals, which they then hold still. Their energies and forces, of which VASP can warn, aren't used. HSE06's exact exchange is on VASP's coarser grid (PRECFOCK = Fast), which by an estimate puts about 1% of such cases off by 0.02 to 0.05 eV, or over 10% of a small value.", "search": "Paths were searched with the potential PET-MAD (PET-MAD-S 1.6, learned from r²SCAN without spin), with D3(BJ) added. From 1 choice of reacting atoms it relaxed 80 poses with the bonds half made, tried to climb from 4 of them to saddles, and drove the bonds from 26 other starts, and found 0 paths. 2 of the lowest paths were then tried in DFT. The record gives one that runs downhill from the gas if there is one, and otherwise the lowest, preferring those without side reactions. Each saddle has a negative curvature in DFT, and was followed down on both sides. A lower path, or another reaction altogether, may exist. Any barrier between the gas and the path's start wasn't searched for in DFT. Beside those counts, a second search from 24 new starts, with another learned potential, offered DFT two further paths. The path that is given came from it. The lowest product was also sought by a second search, from new starts.", "clusters": "A value “on a cluster” is the slab's in HSE06-D3(BJ), plus the named method's less HSE06-D3(BJ)'s on H13Cl3Ge5Si4, which is cut from each structure around the reacting atoms, with H on its 12 cut bonds. A gas is its own cluster. Those runs are PySCF's, all-electron and scalar-relativistic (X2C), with density fitting and no counterpoise correction. The functionals are in x2c-TZVPPall with added diffuse functions, and the VV10 and rVV10 terms are evaluated on densities that were converged without them. Whatever the cluster leaves out, such as most of a molecule's binding by dispersion, stays the hybrid's. As a test of the cut, the change from r²SCAN+rVV10 to HSE06-D3(BJ) in the barrier differs by 0.02 eV between cluster and slab, or 1% of that value. In six steps of deposition, ωB97M-V's values on a cluster lay a mean 0.07 eV (6%) from its values on the whole slab in our DFT code, mostly binding more, and 0.19 eV (25%) for one adsorption.", "zero_point_terms": "They are harmonic, from the vibrations of 10 atoms at and around the reacting bonds, with all the others held. DFT's are from central differences of 0.03 Å, which soften the turning of an X–H, so that a free H₂'s or HF's reads up to about 200i cm⁻¹. "}, "known_errors": ["Where 17 saddles from the same search were set against experiments, mostly for small molecules on silicon and metals, r²SCAN+rVV10's energy from the gas was off by 0.38 eV on average (70% of their mean size), and too low in 16. Against seven measured activation energies of eliminations from silanes, halodisilanes and germanes in the gas, r²SCAN+rVV10 with zero-point terms was off by 0.18 eV on average (8%), and missed our mark on the changes between like reactions (0.28 eV off, or about 100% of their mean size). On those molecules ωB97M-V (7%) and CCSD(T) (5%) met our marks. The highest step of one atom's removal didn't predict the measured activation energies of eight whole etches of Si and SiO₂, and missed our mark. Three of those, all by halogens or their atoms, had a stage for which no path to a stable product was found, and the other five were off by 0.8 eV on average (about 80%). These checks, and any counts of repeated searches, are from calculations in our DFT code, another code. The quickest 26 of 28 steps that were searched afresh in both codes had the same sort of outcome, though in one a search found only a part of the path. Their r²SCAN+rVV10 barriers and other energies differed by a mean 0.018 eV (under 2%), and by at most 0.05 eV but for two reaction energies (0.13 and 0.28 eV), whose searches probably found different products. The other 2 weren't compared.", "In a random 44 steps with a whole barrier, a harder search from another seed moved that by a mean 0.04 eV (3%), and lowered no highest saddle by over 0.05 eV, but in two it found only a barrier 0.3 or 0.5 eV (5 or 48%) higher. Of eight with a partial or stray path, it lowered one by 1.05 eV (75% of those barriers' mean). Of 11 with no barrier, it gave a saddle in one. ", "Energies are electronic ones, extrapolated to no smearing, with no zero-point, thermal or entropy terms and no spin–orbit coupling. They hold for this slab and coverage, and the slab's size wasn't varied for this case."], "doubts": ["The alloy is one random arrangement, with each layer half Ge and every dimer Si–Ge, whereas Ge gathers at a real face."], "reacting_bonds": {"mechanism_searched": "The reacting Ge atom gains Cl, and the Si atom from which it parts gains H.", "site_and_mechanism": "directly", "bonds_to_form": ["Ge52–Cl81", "Si49–H82"], "bonds_to_break": ["Cl81–H82", "Ge52–Si49"]}, "outcome": "One saddle was found on the path.", "values": [{"quantity": "barrier", "definition": "The energy of the saddle less that of the path's start.", "eV": {"r²SCAN+rVV10": 1.63, "HSE06-D3(BJ)": 1.81, "rev-vdW-DF2": 1.49, "RPBE": 2.19, "ωB97M-V on a cluster": 1.94}, "agreement": "The slab's 3 methods with dispersion span 0.32 eV, or 20% of r²SCAN+rVV10's value.", "zero_point_term_to_add_eV": {"r²SCAN+rVV10": -0.06}}, {"quantity": "saddle's energy from the gas", "definition": "The energy of the saddle less that of the reactants apart. It's negative where the saddle lies below the gas's level.", "eV": {"r²SCAN+rVV10": 1.46, "HSE06-D3(BJ)": 1.63, "rev-vdW-DF2": 1.33, "RPBE": 2.23, "ωB97M-V on a cluster": 1.79}, "agreement": "The slab's 3 methods with dispersion agree on the sign, and span 0.30 eV, or 21% of r²SCAN+rVV10's value. RPBE, without dispersion, has the same sign as r²SCAN+rVV10.", "zero_point_term_to_add_eV": {"r²SCAN+rVV10": -0.03}}, {"quantity": "reverse barrier", "definition": "The energy of the saddle less that of the path's end.", "eV": {"r²SCAN+rVV10": 1.39, "HSE06-D3(BJ)": 1.53, "rev-vdW-DF2": 1.21, "RPBE": 1.22, "ωB97M-V on a cluster": 1.76}, "agreement": "The slab's 3 methods with dispersion span 0.32 eV, or 23% of r²SCAN+rVV10's value.", "zero_point_term_to_add_eV": {"r²SCAN+rVV10": -0.1}}, {"quantity": "largest rise", "definition": "Each method's own largest rise from one state to a later one, between the reactants and the products, among the states that it calculated. In r²SCAN+rVV10 it's from the path's start to the saddle.", "eV": {"r²SCAN+rVV10": 1.63, "HSE06-D3(BJ)": 1.81, "rev-vdW-DF2": 1.49, "RPBE": 2.23, "ωB97M-V on a cluster": 1.94}, "agreement": "The slab's 3 methods with dispersion span 0.32 eV, or 20% of r²SCAN+rVV10's value.", "zero_point_term_to_add_eV": {"r²SCAN+rVV10": -0.06}}, {"quantity": "adsorption energy", "definition": "The energy of the path's start less that of the reactants apart. It's negative where the gas binds, before it reacts. Only places near the reacting sites were searched.", "eV": {"r²SCAN+rVV10": -0.17, "HSE06-D3(BJ)": -0.18, "rev-vdW-DF2": -0.16, "RPBE": 0.05, "ωB97M-V on a cluster": -0.15}, "agreement": "The slab's 3 methods with dispersion agree on the sign, and span 0.02 eV, or 12% of r²SCAN+rVV10's value. RPBE, without dispersion, has the opposite sign to r²SCAN+rVV10.", "zero_point_term_to_add_eV": {"r²SCAN+rVV10": 0.03}}, {"quantity": "reaction energy", "definition": "The energy of the path's end less that of the reactants apart. It's negative where the step releases energy. The product is the minimum in which this path ends, and may not be the lowest.", "eV": {"r²SCAN+rVV10": 0.08, "HSE06-D3(BJ)": 0.09, "rev-vdW-DF2": 0.12, "RPBE": 1.02, "ωB97M-V on a cluster": 0.03}, "agreement": "The slab's 3 methods with dispersion agree on the sign, and span 0.04 eV. RPBE, without dispersion, has the same sign as r²SCAN+rVV10.", "zero_point_term_to_add_eV": {"r²SCAN+rVV10": 0.07}}, {"quantity": "reaction energy to the lowest product found", "definition": "The same equation's energy, to the lowest product found, which was built from another form of it by exchanging the places of unlike groups on one or two atoms, and relaxed by DFT. No path to that product was calculated. This case's series take this value. Its route or site: directly. In it Si49 is bonded to H82, Cl73, Si42 and Ge41; Ge52 is bonded to Cl81, Cl76, Ge44 and Ge45; Cl81 is bonded to Ge52; H82 is bonded to Si49.", "eV": {"r²SCAN+rVV10": -0.16, "HSE06-D3(BJ)": -0.12, "rev-vdW-DF2": -0.1, "RPBE": 0.87}, "agreement": "The slab's 3 methods with dispersion agree on the sign, and span 0.06 eV, or 38% of r²SCAN+rVV10's value. RPBE, without dispersion, has the opposite sign to r²SCAN+rVV10."}], "rate_constants": {"about": "log₁₀ of rates in s⁻¹ over one saddle at one site, by harmonic transition-state theory. Each takes its method's energies, and r²SCAN+rVV10's quantum vibrations of the atoms that the zero-point terms cover, with those under 50 cm⁻¹ raised to that. The spread is that of the methods with dispersion. It isn't the whole error, since tunnelling, other paths, anharmonic motion and the other atoms' entropy are left out. None is given where a barrier is too low for the theory, or from a molecule that the method binds by under 3kT. They haven't been checked against measurements, and aren't rates of growth or etching.", "tables": [{"of": "From the gas over the saddle. It's for a free site and an ideal gas at 1 Torr, and holds while adsorbed molecules mostly desorb again. None is given where they would mostly fill the site.", "rates": [{"celsius": 25, "log10_per_second": {"r²SCAN+rVV10": -21.5, "HSE06-D3(BJ)": -24.3, "rev-vdW-DF2": -19.2, "RPBE": -34.5, "ωB97M-V on a cluster": -27.0}, "spread_in_decades": 7.8}, {"celsius": 250, "log10_per_second": {"r²SCAN+rVV10": -11.1, "HSE06-D3(BJ)": -12.7, "rev-vdW-DF2": -9.8, "RPBE": -18.5, "ωB97M-V on a cluster": -14.2}, "spread_in_decades": 4.4}, {"celsius": 600, "log10_per_second": {"r²SCAN+rVV10": -5.4, "HSE06-D3(BJ)": -6.4, "rev-vdW-DF2": -4.6, "RPBE": -9.9, "ωB97M-V on a cluster": -7.3}, "spread_in_decades": 2.7}]}, {"of": "From the path's start over the saddle. The molecule can desorb instead, so this doesn't rank gases by how readily they react.", "rates": [{"celsius": 25, "log10_per_second": {"r²SCAN+rVV10": -15.0, "HSE06-D3(BJ)": -18.0, "rev-vdW-DF2": -12.6, "RPBE": null, "ωB97M-V on a cluster": -20.3}, "spread_in_decades": 7.7}, {"celsius": 250, "log10_per_second": {"r²SCAN+rVV10": -3.7, "HSE06-D3(BJ)": -5.4, "rev-vdW-DF2": null, "RPBE": null, "ωB97M-V on a cluster": null}}]}, {"of": "Backwards from the path's end over the saddle.", "rates": [{"celsius": 25, "log10_per_second": {"r²SCAN+rVV10": -9.0, "HSE06-D3(BJ)": -11.5, "rev-vdW-DF2": -6.1, "RPBE": -6.2, "ωB97M-V on a cluster": -15.3}, "spread_in_decades": 9.2}, {"celsius": 250, "log10_per_second": {"r²SCAN+rVV10": 0.6, "HSE06-D3(BJ)": -0.8, "rev-vdW-DF2": 2.2, "RPBE": 2.2, "ωB97M-V on a cluster": -3.0}, "spread_in_decades": 5.2}, {"celsius": 600, "log10_per_second": {"r²SCAN+rVV10": 5.7, "HSE06-D3(BJ)": 4.9, "rev-vdW-DF2": 6.7, "RPBE": 6.7, "ωB97M-V on a cluster": 3.6}, "spread_in_decades": 3.1}]}]}, "states": {"about": "All of these are r²SCAN+rVV10's, unless a key names another method. An atom's number is its place in the cell, and a bonded neighbour is any atom within about 1.3 times the sum of the covalent radii, which at a saddle can be a mere contact. Energies count from the surface before the step, with any arriving gas far away. An imaginary wavenumber is from DFT's curvature along a direction that the optimiser's model gave, so its size is roughly a lower limit. Stiff vibrations are the harmonic ones above 1300 cm⁻¹, of the atoms around the reacting bonds alone. A slab's gap and edges are those of the whole thin slab at its k-points, surface states and underside included, so they aren't the material's own. Those points omit Γ, so they can overstate even the slab's gap, and serve only to compare states. Where a molecule has no bound empty level, its LUMO is a state of its box. The dipole is the whole cell's, and is positive where its positive end is on top. Bader's charges are left out where their basins were doubtful, and on a slab with covalent bonds between like atoms, where their signs can mislead. Hirshfeld's are on another scale, and are usually several times smaller. ", "in_order": [{"state": "the surface before the step", "is": "a minimum", "lengths_Å": {"Ge52–Si49": 2.47}, "bonded_neighbours_Å": {"Si49": "Cl73 2.04, Si42 2.36, Ge41 2.39, Ge52 2.47", "Ge52": "Cl76 2.16, Ge44 2.44, Ge45 2.45, Si49 2.47"}, "hirshfeld_charges_e": {"Si49": 0.11, "Ge52": 0.11}, "gap_eV": {"r²SCAN+rVV10": 1.48, "HSE06-D3(BJ)": 1.89}, "band_edges_from_the_vacuum_eV": {"r²SCAN+rVV10": {"highest_filled": -6.3, "lowest_empty": -4.82}, "HSE06-D3(BJ)": {"highest_filled": -6.61, "lowest_empty": -4.71}}, "dipole_e_Å": -0.9}, {"state": "the arriving gas", "is": "a molecule of HCl", "lengths_Å": {"Cl81–H82": 1.28}, "stiff_vibrations_per_cm": [2979], "bonded_neighbours_Å": {"Cl81": "H82 1.28", "H82": "Cl81 1.28"}, "hirshfeld_charges_e": {"Cl81": -0.11, "H82": 0.11}, "homo_lumo_gap_eV": {"r²SCAN+rVV10": 7.79, "HSE06-D3(BJ)": 8.3}}, {"state": "the path's start", "is": "a minimum", "energy_eV": -0.17, "lengths_Å": {"Ge52–Cl81": 5.11, "Si49–H82": 4.21, "Cl81–H82": 1.29, "Ge52–Si49": 2.47}, "stiff_vibrations_per_cm": [2860], "bonded_neighbours_Å": {"Si49": "Cl73 2.04, Si42 2.36, Ge41 2.39, Ge52 2.47", "Ge52": "Cl76 2.18, Ge44 2.44, Ge45 2.45, Si49 2.47", "Cl81": "H82 1.29", "H82": "Cl81 1.29"}, "hirshfeld_charges_e": {"Si49": 0.11, "Ge52": 0.11, "Cl81": -0.13, "H82": 0.06}, "gap_eV": {"r²SCAN+rVV10": 1.49, "HSE06-D3(BJ)": 1.9}, "dipole_e_Å": -1.1}, {"state": "the saddle", "is": "a saddle", "energy_eV": 1.46, "lengths_Å": {"Ge52–Cl81": 3.17, "Si49–H82": 1.71, "Cl81–H82": 1.85, "Ge52–Si49": 3.05}, "angles_deg": {"H82–Cl81–Ge52": 31, "Si49–Ge52–Cl81": 60, "Cl81–H82–Si49": 121, "Ge52–Si49–H82": 32}, "imaginary_wavenumber_per_cm": 717, "bonded_neighbours_Å": {"Si49": "H82 1.71, Cl73 2.03, Si42 2.35, Ge41 2.39", "Ge52": "H82 1.84, Cl76 2.14, Ge45 2.43, Ge44 2.44", "Cl81": "none", "H82": "Si49 1.71, Ge52 1.84"}, "hirshfeld_charges_e": {"Si49": 0.17, "Ge52": 0.19, "Cl81": -0.21, "H82": -0.05}, "gap_eV": {"r²SCAN+rVV10": 1.35, "HSE06-D3(BJ)": 1.79}, "dipole_e_Å": -1.04}, {"state": "the path's end", "is": "a minimum", "energy_eV": 0.08, "lengths_Å": {"Ge52–Cl81": 2.17, "Si49–H82": 1.49, "Cl81–H82": 2.58, "Ge52–Si49": 3.6}, "stiff_vibrations_per_cm": [2140], "bonded_neighbours_Å": {"Si49": "H82 1.49, Cl73 2.03, Si42 2.33, Ge41 2.37", "Ge52": "Cl81 2.17, Cl76 2.18, Ge44 2.45, Ge45 2.46", "Cl81": "Ge52 2.17", "H82": "Si49 1.49"}, "hirshfeld_charges_e": {"Si49": 0.15, "Ge52": 0.2, "Cl81": -0.11, "H82": -0.1}, "gap_eV": {"r²SCAN+rVV10": 1.51, "HSE06-D3(BJ)": 1.93}, "dipole_e_Å": -0.91}]}, "structures": {"about": "Positions in Å of the reacting groups and the atoms that hold them, with the vacuum along +z. The minima and saddles are r²SCAN+rVV10's. The slab is periodic in its plane, so two bonded atoms may be printed a cell apart.", "the path's start": "Ge41 4.21 4.10 13.95; Si42 6.97 6.85 13.86; Ge44 6.83 1.41 13.94; Ge45 9.66 4.23 13.87; Si49 6.03 5.10 15.14; Ge52 7.76 3.33 15.13; Cl73 5.56 5.60 17.06; Cl76 8.29 2.85 17.19; Cl81 5.55 2.84 19.71; H82 6.38 2.95 18.74", "the saddle": "Ge41 4.16 4.07 14.01; Si42 7.00 6.86 13.83; Ge44 6.79 1.37 13.99; Ge45 9.72 4.30 13.80; Si49 5.88 5.28 15.16; Ge52 8.04 3.13 15.13; Cl73 5.30 6.28 16.83; Cl76 8.97 2.64 16.99; Cl81 5.55 2.86 17.07; H82 6.54 3.89 15.89", "the path's end": "Ge41 4.11 4.11 13.91; Si42 6.95 6.94 13.81; Ge44 6.80 1.39 13.96; Ge45 9.66 4.23 13.89; Si49 5.76 5.37 15.05; Ge52 8.26 2.80 15.32; Cl73 5.32 5.88 16.96; Cl76 9.72 1.36 16.06; Cl81 7.69 3.45 17.31; H82 6.80 4.31 15.05"}, "run_times": ["search for the step's paths with the learned potential PET-MAD and D3(BJ) (82 atoms): 3,433 s on 16 vCPUs (AMD EPYC).", "starts for a second search with the learned potential PET-MAD and D3(BJ) (82 atoms): 190 s on 8 vCPUs (AMD EPYC).", "searches for saddles and their ends with a learned potential, and not DFT (82 atoms): 91 s on one shared H100.", "single points on a second search's paths with the learned potential PET-MAD and D3(BJ) (82 atoms): 35 s on 4 vCPUs (Intel Xeon).", "search for the lowest product with the learned potential PET-MAD and D3(BJ) (82 atoms): 138 s on 16 vCPUs (Intel Xeon).", "first guesses at the step's saddles with the learned potential PET-MAD and D3(BJ) (82 atoms): 152 s on 16 vCPUs (AMD EPYC).", "relaxations with a learned potential, and not DFT (82 atoms): 38 s on one shared H100.", "checks of the proposed structures with the learned potential PET-MAD and D3(BJ) (82 atoms): 15 s on 8 vCPUs (Intel Xeon).", "single points of a molecule or a capped cluster in HSE06-D3(BJ), ωB97M-V, r²SCAN+rVV10, in a triple-zeta basis, in PySCF, 4 runs (23 to 25 atoms): 353 to 484 s each on 16 vCPUs (AMD EPYC).", "single points of a molecule or a capped cluster in HSE06-D3(BJ), ωB97M-V, r²SCAN+rVV10, in a triple-zeta basis, in PySCF (2 atoms): 6 s on 8 vCPUs (AMD EPYC)."]}